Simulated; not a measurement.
{"formula": "Sr2EuRuO6", "space_group": "P2_1/c", "property": "orbital make-up of the electronic states", "method": {"name": "r²SCAN, with Löwdin's projections of the states", "program": "our DFT code", "known_error": "In our tests on 61 crystals, our DFT code and VASP agreed within 0.05 eV on a centre and 1 point on a share nine times in ten, but another choice of orbitals often changes a share by 10 to 60% of itself, and typically moves a centre by 0.1 eV, or by 0.3 for an early metal's d and 0.7 for a metal's p."}, "notes": ["Our DFT code projects the states on free atoms' orbitals, made orthogonal by Löwdin's method, and our own script averages over energy, so counts and shares are approximate.", "A shell's centre is the mean energy of the middle 80% of its filled states, over all its element's atoms, and its marks are the means around their 10% and 90% points. Its count includes its share of the bonds, so a formally empty shell has one too.", "What a shell has below the lowest energy that is counted, as in the 2s bands of N, O and F, is left out, so its count can be short.", "Energies are from the valence-band top, and states are counted down to −12 eV. A shell may have gaps between its marks, so its centre is a mean and needn't be a level. Weight in a distant band can pull a mark far out, and the centre too.", "The shares of the highest filled and the lowest empty state are means over any states that are degenerate with them. Those within 0.3 eV can differ, since a flatter band nearby can outweigh that state.", "The rest of the states lies in shells that aren't named, such as most elements' outer s, or in no orbital, as between the atoms. Most metals' empty p shells aren't projected on, so their neighbours' counts and shares take in part of that weight.", "The empty d shell of Sr is projected on for the shares, and not for the counts.", "The d shells of Sr and Eu are wide enough to take in part of the neighbours' states, so their weight in the filled states can be too high.", "These states are calculated without spin–orbit coupling, which would split Eu 4f.", "The remaining notes are on the crystal's structure and ground state.", "r²SCAN puts Eu's filled 4f levels too high, which narrows the gap of a compound of divalent Eu or closes it, and its volume can be 5% too small. It also binds trivalent Eu too weakly, by about 0.6 eV for each Eu atom beyond its usual error, in our test against measurement.", "Beside the open 4f shell of trivalent Ce, Eu or Yb, the gap in r²SCAN usually opens at the 4f levels, and was 4 to 8 times too narrow in our tests on five oxides.", "r²SCAN can choose the wrong magnetic order, or give one to a crystal that really has none."], "caution": "The crystal's structure or ground state is in some doubt; see the notes after the results.", "structure": {"cell": {"a": 5.786, "b": 5.887, "c": 9.987, "beta": 124.62}, "sites": [["Sr", "4e", 0.2614, 0.0408, 0.7508], ["Eu", "2a", 0, 0, 0], ["Ru", "2d", 0.5, 0, 0.5], ["O", "4e", 0.191, 0.0223, 0.2695], ["O", "4e", 0.272, 0.6929, 0.0412], ["O", "4e", 0.3543, 0.2301, 0.0444]], "relaxed_in": "r²SCAN", "starting_structure": "a calculated one from the Open Quantum Materials Database"}, "values": {"filled_shells": {"Eu 5d": {"electrons_per_atom": 1.3, "centre_eV": -3.07, "lower_mark_eV": -5.3, "upper_mark_eV": -1.3}, "Eu 4f": {"electrons_per_atom": 6.2, "centre_eV": -0.99, "lower_mark_eV": -2.1, "upper_mark_eV": -0.3}, "Ru 4d": {"electrons_per_atom": 5.5, "centre_eV": -4.19, "lower_mark_eV": -5.6, "upper_mark_eV": -0.4}, "O 2p": {"electrons_per_atom": 5.0, "centre_eV": -2.58, "lower_mark_eV": -5.0, "upper_mark_eV": -1.0}}, "shares_within_0.3_eV_of_the_valence_band_top_percent": {"Eu 4f": 40, "O 2p": 36, "Ru 4d": 19, "Sr 4d": 2, "Eu 5d": 1, "the rest": 2}, "shares_within_0.3_eV_of_the_conduction_band_bottom_percent": {"Eu 4f": 81, "O 2p": 14, "Ru 4d": 3, "the rest": 2}, "shares_of_the_highest_filled_state_percent": {"O 2p": 44, "Eu 4f": 36, "Ru 4d": 16, "Sr 4d": 1, "the rest": 2}, "shares_of_the_lowest_empty_state_percent": {"Eu 4f": 86, "O 2p": 10, "Ru 4d": 2, "the rest": 2}}, "ground_state": {"method": "r²SCAN", "program": "our DFT code", "energy_above_hull_meV_per_atom": 0, "magnetic_order": "antiferromagnetic"}, "notes_on_the_results": {"notes": ["The remaining notes are on the crystal's structure and ground state.", "Its Eu has a moment of about 6 μB, which marks it as trivalent, or nearly so. The real trivalent ion has no moment in its ground state, since its orbital moment, which is left out here, cancels its spin. r²SCAN also puts its one empty majority-spin 4f level at or just above the Fermi level, which closes any real gap or makes it far too narrow.", "The ground state leaves out spin–orbit coupling, which is strong on Ru, and can change or remove the moments, and with them the order and any gap."]}, "run_times": {"this_property": ["Our DFT code, r²SCAN single point with density of states, 2 runs (20 atoms, 100 k-points, 700-point k-mesh for the density of states, spin-polarised): 2.5 to 3.6 min each on 16 vCPUs (AMD EPYC).", "Of these, the runs added for the analysis of the shells (methods run: r²SCAN) used 40 vCPU-minutes.", "Of these, the runs added for the analysis of the band edges (methods run: r²SCAN) used 57 vCPU-minutes.", "A calculation may also rest on runs that weren't added for it."]}}